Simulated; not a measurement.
{"formula": "Rb2Ag2NpTe4", "space_group": "C2/m", "property": "effective masses", "method": {"name": "r²SCAN+rVV10 without spin–orbit coupling or phonons, as the bare bands' conductivity masses, averaged over each edge's carriers at 300 K", "program": "The DFT code and BoltzTraP2 26.3.1", "known_error": "We have no test on magnets or on bands as narrow as its electrons', whose masses depend strongly on the functional, and whose real carriers often hop as small polarons."}, "notes": ["A carrier's mass is the harmonic mean over directions.", "The distance to the next band is the least at one k-point, among the states within 0.1 eV of the edge.", "The masses are averaged over magnetic domains.", "The moments are held in their order, which a real crystal may have lost at 300 K. Another order, even of nearly the same energy, can halve or double a heavy mass.", "Values are capped at 50 mₑ. A heavier mass is only rough, and the interpolation's noise can make it far too light.", "In reality an actinide's 5f bands are much changed by spin–orbit coupling and by correlation, which are left out, so the figures for any edge that is made of them are only a rough guide.", "The remaining notes are on the crystal's structure and ground state.", "A partly filled 5f shell has several states in r²SCAN, and a calculation can end in one that is up to 0.1 eV per atom above the lowest, with another gap and another ranking of the magnetic orders.", "The ground state's moments on neptunium are the spins alone, without the orbital moments that spin–orbit coupling brings. The real moments on neptunium, and their order, may be quite different, or they may vanish.", "r²SCAN+rVV10 can choose the wrong magnetic order, or give one to a crystal that really has none."], "caution": "Some of these results are doubtful; see the notes after them.", "values": {"electron_mass_mₑ": 3.7, "electron_masses_by_direction_mₑ": {"at 7° from a": 2.1, "along b": 4.0, "at 7° from the normal to the ab plane": 9.6}, "electron_density_of_states_mass_mₑ": 4.3, "effective_density_of_conduction_states_at_300_K_per_cm3": 2.3e+20, "distance_to_the_next_conduction_band_of_its_spin_eV": 0.0, "hole_mass_mₑ": 0.99, "hole_masses_by_direction_mₑ": {"along b": 0.36, "at 2° from a": 4.7, "at 2° from the normal to the ab plane": "over 50"}, "hole_density_of_states_mass_mₑ": 2.7, "effective_density_of_valence_states_at_300_K_per_cm3": 1.1e+20, "distance_to_the_next_valence_band_of_its_spin_eV": 0.36}, "structure": {"cell": {"a": 16.308, "b": 4.492, "c": 8.615, "beta": 109.71}, "sites": [["Rb", "4i", 0.1335, 0, 0.571], ["Ag", "4i", 0.3156, 0, 0.0138], ["Np", "2a", 0, 0, 0], ["Te", "4i", 0.1951, 0, 0.1942], ["Te", "4i", 0.4866, 0, 0.2382]], "relaxed_in": "r²SCAN+rVV10", "starting_structure": "a calculated one from the Alexandria database"}, "ground_state": {"method": "r²SCAN+rVV10", "program": "dft", "energy_above_hull_meV_per_atom": 0, "magnetic_order": "antiferromagnetic"}, "notes_on_the_results": {"notes": ["Holes: 0.36 mₑ along b, 4.73 at 2° from a and 53 at 2° from the normal to the ab plane, with a harmonic mean of 0.99. Their density-of-states mass, with all bands and valleys, is 2.70 mₑ. At the edge's own wavevector, the next band of its spin lies 0.53 eV lower. Among the states within 0.1 eV of the edge, that vertical distance falls to about 0.36 eV.", "The gap of these bands, 0.37 eV, is well under HSE06's, 0.67, so their edges may be other states than the real ones, or have other shapes.", "The magnetic cell is twice as large as the crystal's primitive cell. That folds the bands, so the next band can be the same one, brought from another wavevector.", "The remaining notes are on the crystal's structure and ground state.", "The ground state's band edges weren't searched for again with spin–orbit coupling, so its gap with that may be too wide.", "In r²SCAN+rVV10, a gap as narrow as this crystal's is often half the real one, or less."]}, "run_times": {"this_property": ["r²SCAN+rVV10 single point with band energies, 5 runs (18 atoms, 80 k-points, spin-polarised): from 5.0 min (bands at 300 k-points) to 13 min (bands at 320 k-points) on 16 vCPUs, summing to 44 min.", "BoltzTraP2, band interpolation and Boltzmann transport (18 atoms, 10 bands, 583 irreducible k-points): 6 s on 4 vCPUs (Intel Xeon).", "Together these used 12 vCPU-hours."]}}